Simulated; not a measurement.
{"series": "Core levels after a step on several surfaces: SiH(NMe₂)₃ dissociates at its bond to NMe₂", "what_changes": "the surface", "about": "These values are gathered from the members' own records, and the series may have further members that aren't given here. A pair of members is compared in the methods that have both. The methods disagree on it if two put it in opposite orders, each by more than any stated margin, and it's otherwise too close to tell if one is within that margin. Signs are counted likewise. A percentage is null where the mean size is within the margin. Agreement between methods doesn't show that they're right.", "quantities": [{"quantity": "Si 2p3/2 binding energy from the clean face's vacuum level, in eV", "methods_and_checks": ["Plane-wave PAW DFT in VASP 6.6.1, as the difference of total energies with and without a core hole, corrected on a surface for the hole's periodic images. Each functional takes the same structure, which r²SCAN+rVV10 in our DFT code relaxed, mostly from a learned potential's proposal. Each element's binding energies are tied to one measured line, so the functionals' agreement on their size shows little, and it's their changes between members that test them. The runs have a frozen core, and on our test molecules r²SCAN's 2p shifts of Al, Si, P and S were on average 6 to 7% larger than all-electron PySCF's, by up to 0.6 eV, and some metals' were off by as large a share or more. A small shift whose initial- and final-state parts nearly cancel can be off by a larger one. A member with unlike atoms of an element gives the sort that its note names. Unless the quantity names an element, that atom can be of another element from one member to the next, as the one that binds comes first. Outside metals each face has its own zero, its vacuum level, so a change of binding energy between faces includes that of their potentials, and spectra wouldn't show it as it stands. Members can differ in their site and coverage, and their own records have the known errors."], "members": [{"member": "bare Ge(100), with buckled dimers (p(2×2))", "note": "2p3/2 of Si in C4H13N2Si, bonded to H and 2 N, and to Ge of the surface; its sort is unchecked against measurements", "r²SCAN": 105.84, "HSE06": 105.87, "PBEsol": 105.71}, {"member": "bare monoclinic HfO₂(-111)", "note": "2p3/2 of Si in C4H13N2Si, bonded to H and 2 N, and to O of the surface; its sort is unchecked against measurements", "r²SCAN": 107.53, "HSE06": 107.61, "PBEsol": 107.4}, {"member": "bare wurtzite ZnO(10-10)", "note": "2p3/2 of Si in C4H13N2Si, bonded to H and 2 N, and to O of the surface; its sort is unchecked against measurements", "r²SCAN": 107.21, "HSE06": 107.3, "PBEsol": 107.04}], "agreement": {"margin": 0.1, "all methods": {"on_each_member's_sign": {"agree": 3, "disagree": 0}, "on_each_pair's_order": {"agree": 3, "disagree": 0}}, "HSE06 against r²SCAN": {"on_each_member's_sign": {"agree": 3, "disagree": 0}, "on_each_pair's_order": {"agree": 3, "disagree": 0}, "mean_difference": 0.0667, "mean_absolute_difference_as_percent_of_the_mean_size": 0.1, "mean_absolute_difference_in_changes_between_members_as_percent_of_their_mean_size": 3.6}, "PBEsol against r²SCAN": {"on_each_member's_sign": {"agree": 3, "disagree": 0}, "on_each_pair's_order": {"agree": 3, "disagree": 0}, "mean_difference": -0.143, "mean_absolute_difference_as_percent_of_the_mean_size": 0.1, "mean_absolute_difference_in_changes_between_members_as_percent_of_their_mean_size": 2.4}}}, {"quantity": "N 1s binding energy from the clean face's vacuum level, in eV", "methods_and_checks": ["Plane-wave PAW DFT in VASP 6.6.1, as the difference of total energies with and without a core hole, corrected on a surface for the hole's periodic images. Each functional takes the same structure, which r²SCAN+rVV10 in our DFT code relaxed, mostly from a learned potential's proposal. Each element's binding energies are tied to one measured line, so the functionals' agreement on their size shows little, and it's their changes between members that test them. The runs have a frozen core, and on our test molecules r²SCAN's 2p shifts of Al, Si, P and S were on average 6 to 7% larger than all-electron PySCF's, by up to 0.6 eV, and some metals' were off by as large a share or more. A small shift whose initial- and final-state parts nearly cancel can be off by a larger one. A member with unlike atoms of an element gives the sort that its note names. Unless the quantity names an element, that atom can be of another element from one member to the next, as the one that binds comes first. Outside metals each face has its own zero, its vacuum level, so a change of binding energy between faces includes that of their potentials, and spectra wouldn't show it as it stands. Members can differ in their site and coverage, and their own records have the known errors."], "members": [{"member": "bare Ge(100), with buckled dimers (p(2×2))", "note": "1s of N in C2H6N, bonded to 2 C, and to Ge of the surface; its sort is unchecked against measurements", "r²SCAN": 402.47, "HSE06": 402.44, "PBEsol": 402.6}, {"member": "bare monoclinic HfO₂(-111)", "note": "1s of N in C4H13N2Si, bonded to 2 C and Si, and to Hf of the surface; its sort is unchecked against measurements", "r²SCAN": 404.95, "HSE06": 405.05, "PBEsol": 405.05}, {"member": "bare wurtzite ZnO(10-10)", "note": "1s of N in C2H6N, bonded to 2 C, and to 2 Zn of the surface; its sort is unchecked against measurements", "r²SCAN": 402.88, "HSE06": 402.86, "PBEsol": 403.13}], "agreement": {"margin": 0.1, "all methods": {"on_each_member's_sign": {"agree": 3, "disagree": 0}, "on_each_pair's_order": {"agree": 3, "disagree": 0}}, "HSE06 against r²SCAN": {"on_each_member's_sign": {"agree": 3, "disagree": 0}, "on_each_pair's_order": {"agree": 3, "disagree": 0}, "mean_difference": 0.0167, "mean_absolute_difference_as_percent_of_the_mean_size": 0.0, "mean_absolute_difference_in_changes_between_members_as_percent_of_their_mean_size": 5.2}, "PBEsol against r²SCAN": {"on_each_member's_sign": {"agree": 3, "disagree": 0}, "on_each_pair's_order": {"agree": 3, "disagree": 0}, "mean_difference": 0.16, "mean_absolute_difference_as_percent_of_the_mean_size": 0.0, "mean_absolute_difference_in_changes_between_members_as_percent_of_their_mean_size": 6.0}}}, {"quantity": "C 1s binding energy from the clean face's vacuum level, in eV", "methods_and_checks": ["Plane-wave PAW DFT in VASP 6.6.1, as the difference of total energies with and without a core hole, corrected on a surface for the hole's periodic images. Each functional takes the same structure, which r²SCAN+rVV10 in our DFT code relaxed, mostly from a learned potential's proposal. Each element's binding energies are tied to one measured line, so the functionals' agreement on their size shows little, and it's their changes between members that test them. The runs have a frozen core, and on our test molecules r²SCAN's 2p shifts of Al, Si, P and S were on average 6 to 7% larger than all-electron PySCF's, by up to 0.6 eV, and some metals' were off by as large a share or more. A small shift whose initial- and final-state parts nearly cancel can be off by a larger one. A member with unlike atoms of an element gives the sort that its note names. Unless the quantity names an element, that atom can be of another element from one member to the next, as the one that binds comes first. Outside metals each face has its own zero, its vacuum level, so a change of binding energy between faces includes that of their potentials, and spectra wouldn't show it as it stands. Members can differ in their site and coverage, and their own records have the known errors."], "members": [{"member": "bare Ge(100), with buckled dimers (p(2×2))", "note": "1s of C in C2H6N, bonded to 3 H and N; its sort is unchecked against measurements", "r²SCAN": 290.06, "HSE06": 290.01, "PBEsol": 290.0}, {"member": "bare monoclinic HfO₂(-111)", "note": "1s of C in C4H13N2Si, bonded to 3 H and N; its sort is unchecked against measurements", "r²SCAN": 291.51, "HSE06": 291.56, "PBEsol": 291.43}, {"member": "bare wurtzite ZnO(10-10)", "note": "1s of C in C2H6N, bonded to 3 H and N; its sort is unchecked against measurements", "r²SCAN": 290.14, "HSE06": 290.14, "PBEsol": 290.13}], "agreement": {"margin": 0.1, "all methods": {"on_each_member's_sign": {"agree": 3, "disagree": 0}, "on_each_pair's_order": {"agree": 2, "disagree": 0, "too_close_to_tell": 1}}, "HSE06 against r²SCAN": {"on_each_member's_sign": {"agree": 3, "disagree": 0}, "on_each_pair's_order": {"agree": 2, "disagree": 0, "too_close_to_tell": 1}, "mean_difference": 0.0, "mean_absolute_difference_as_percent_of_the_mean_size": 0.0, "mean_absolute_difference_in_changes_between_members_as_percent_of_their_mean_size": 6.9}, "PBEsol against r²SCAN": {"on_each_member's_sign": {"agree": 3, "disagree": 0}, "on_each_pair's_order": {"agree": 2, "disagree": 0, "too_close_to_tell": 1}, "mean_difference": -0.05, "mean_absolute_difference_as_percent_of_the_mean_size": 0.0, "mean_absolute_difference_in_changes_between_members_as_percent_of_their_mean_size": 4.8}}}, {"quantity": "shift from the substrate's own line, of a surface atom that the species has changed, in eV", "methods_and_checks": ["Plane-wave PAW DFT in VASP 6.6.1, as the difference of total energies with and without a core hole, corrected on a surface for the hole's periodic images. Each functional takes the same structure, which r²SCAN+rVV10 in our DFT code relaxed, mostly from a learned potential's proposal. Each element's binding energies are tied to one measured line, so the functionals' agreement on their size shows little, and it's their changes between members that test them. The runs have a frozen core, and on our test molecules r²SCAN's 2p shifts of Al, Si, P and S were on average 6 to 7% larger than all-electron PySCF's, by up to 0.6 eV, and some metals' were off by as large a share or more. A small shift whose initial- and final-state parts nearly cancel can be off by a larger one. A member with unlike atoms of an element gives the sort that its note names. Unless the quantity names an element, that atom can be of another element from one member to the next, as the one that binds comes first. Outside metals each face has its own zero, its vacuum level, so a change of binding energy between faces includes that of their potentials, and spectra wouldn't show it as it stands. Members can differ in their site and coverage, and their own records have the known errors."], "members": [{"member": "bare Ge(100), with buckled dimers (p(2×2))", "note": "3d5/2 of surface Ge bonded to 3 Ge, and to N of the species; the mean of 1 at -0.02 and 1 at 0.45 in r²SCAN; its sort is unchecked against measurements", "r²SCAN": 0.22, "HSE06": 0.25, "PBEsol": 0.18}, {"member": "bare TiN(100)", "note": "2p3/2 of surface Ti bonded to 5 N, and to N of the species; its own record has a doubt; its sort is unchecked against measurements", "r²SCAN": 0.26, "RPBE": 0.2, "PBEsol": 0.2}, {"member": "bare monoclinic HfO₂(-111)", "note": "4f7/2 of surface Hf bonded to 6 O, and to N of the species; the mean of 1 at -0.23 and 2 at 0.22 in r²SCAN; its sort is unchecked against measurements", "r²SCAN": 0.07, "HSE06": 0.1, "PBEsol": 0.06}, {"member": "bare wurtzite ZnO(10-10)", "note": "2p3/2 of surface Zn bonded to 3 O, and to N of the species; the mean of 2 at -0.17 and 1 at 1.09 in r²SCAN; its sort is unchecked against measurements", "r²SCAN": 0.25, "HSE06": 0.25, "PBEsol": 0.25}], "agreement": {"margin": 0.1, "all methods": {"on_each_member's_sign": {"agree": 3, "disagree": 0, "too_close_to_tell": 1}, "on_each_pair's_order": {"agree": 3, "disagree": 0, "too_close_to_tell": 3}}, "PBEsol against r²SCAN": {"on_each_member's_sign": {"agree": 3, "disagree": 0, "too_close_to_tell": 1}, "on_each_pair's_order": {"agree": 3, "disagree": 0, "too_close_to_tell": 3}, "mean_difference": -0.0275, "mean_absolute_difference_as_percent_of_the_mean_size": 13.8, "mean_absolute_difference_in_changes_between_members_as_percent_of_their_mean_size": null}, "HSE06 against r²SCAN": {"on_each_member's_sign": {"agree": 2, "disagree": 0, "too_close_to_tell": 1}, "on_each_pair's_order": {"agree": 2, "disagree": 0, "too_close_to_tell": 1}, "mean_difference": 0.02, "mean_absolute_difference_as_percent_of_the_mean_size": 11.1, "mean_absolute_difference_in_changes_between_members_as_percent_of_their_mean_size": 16.7}}}]}